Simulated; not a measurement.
{"formula": "LiCrGe2O6", "space_group": "P2_1/c", "property": "relaxed structure and ground state", "method": {"name": "B3LYP", "program": "dft", "in_general": "The crystal is relaxed with density functional theory in a plane-wave PAW code, using B3LYP, a hybrid functional that was fitted to molecules, with a fifth of exact exchange, with spin. DFT starts from a learned potential's guess (PET-MAD or PET-OMat) where that lies near the starting structure, and from the starting structure too where the guess goes far. A few collinear magnetic orders are tried wherever a moment survives, and the relaxation keeps the starting symmetry unless such an order lowers it. All this is at 0 K, for perfectly ordered crystals, without zero-point energy, spin–orbit coupling, a Hubbard U or long-range dispersion forces. Here r²SCAN relaxes each crystal first and searches its magnetic orders. B3LYP then relaxes it again on a coarser k-mesh, and its energy is corrected to the usual mesh by the change that r²SCAN shows between the two. In HSE06, where we tested it, that leaves an error of about 2 meV per atom in an insulator, and up to 20 in a metal. Where both functionals give a crystal no moments and a gap of over 0.15 eV, and r²SCAN shows that the coarser mesh displaces its structure, that is corrected in the same way."}, "structure": {"cell": {"a": 9.586, "b": 8.839, "c": 5.417, "beta": 102.77}, "sites": [["Li", "4e", 0.2477, 0.0034, 0.4726], ["Cr", "4e", 0.2495, 0.658, 0.4655], ["Ge", "4e", 0.0527, 0.1582, 0.8186], ["Ge", "4e", 0.451, 0.157, 0.2274], ["O", "4e", 0.1102, 0.193, 0.1465], ["O", "4e", 0.1335, 0.5062, 0.2492], ["O", "4e", 0.1378, 0.6675, 0.7465], ["O", "4e", 0.3594, 0.6688, 0.1898], ["O", "4e", 0.3826, 0.2078, 0.4936], ["O", "4e", 0.3832, 0.5226, 0.671]], "relaxed_in": "B3LYP", "starting_structure": "a measured one from the Crystallography Open Database", "before_relaxation": {"space_group": "P2_1/c", "cell": {"a": 9.52, "b": 8.719, "c": 5.341, "beta": 103.15}, "sites": [["Li", "4e", 0.2429, 0.0141, 0.4639], ["Cr", "4e", 0.2487, 0.6599, 0.4614], ["Ge", "4e", 0.0542, 0.1584, 0.8246], ["Ge", "4e", 0.4532, 0.1556, 0.2266], ["O", "4e", 0.1129, 0.1891, 0.1577], ["O", "4e", 0.1308, 0.5072, 0.2447], ["O", "4e", 0.1359, 0.6679, 0.7409], ["O", "4e", 0.3573, 0.6675, 0.1841], ["O", "4e", 0.3824, 0.2094, 0.4903], ["O", "4e", 0.3858, 0.5259, 0.6688]]}}, "values": {"volume_Å3_per_atom": 11.19, "density_g_per_cm3": 4.45, "formation_energy_eV_per_atom": -2.045, "band_gap_eV": 4.65, "least_direct_gap_eV": 4.79, "magnetic_order": "ferromagnetic", "net_spin_moment_μB_per_formula_unit": 3.0, "largest_atomic_spin_moment_μB": 2.41}, "measured": ["Measured at 295 K: a = 9.520 Å, b = 8.719 Å, c = 5.341 Å and β = 103.15° (Redhammer et al., Acta Crystallographica C, 2008; COD 2016855). The relaxed volume is 3.7% larger. In the measured cell, the relaxed fractional coordinates put every atom within 0.11 Å of its measured place."], "notes_on_the_results": {"notes": ["Relaxed LiCrGe₂O₆: space group P2_1/c, 40 atoms in the primitive cell, 11.19 Å³ per atom, 4.45 g/cm³", "Neighbours: Li has 6 O at 2.04 to 2.58 Å [LiO₆ octahedron, uneven bonds, angles 73 to 113°]. Cr has 6 O at 1.92 to 2.09 Å [CrO₆ octahedron, angles 79 to 99°]. Ge1 and Ge2 have 4 O at 1.72 to 1.78 Å [GeO₄ tetrahedron, angles 101 to 119°]. O1 has 2 Ge at 1.77 Å (127° apart) and 1 Li at 2.58 Å. O2 has 1 Ge at 1.73 Å, 1 Cr at 1.96 Å and 1 Li at 2.04 Å. O3 and O4 have 1 Ge at 1.78 Å, 2 Cr at 2.01 to 2.09 Å and 1 Li at 2.07 to 2.08 Å. O5 has 2 Ge at 1.76 and 1.77 Å (128° apart) and 1 Li at 2.21 Å. O6 has 1 Ge at 1.72 Å, 1 Cr at 1.92 Å (Ge–O–Cr 149°) and 1 Li at 2.31 Å. The shortest Li–Ge distance is 2.92 Å, Li–Cr 3.02 Å, Ge–Ge 3.16 Å, Cr–Cr 3.16 Å and Cr–Ge 3.27 Å.", "Formation energy: −2.045 eV per atom, from bcc Li (space group Im-3m), antiferromagnetic bcc Cr (space group Im-3m), Ge (space group Fd-3m) and O₂ molecules.", "Magnetism: undecided, since B3LYP can't rank its best parallel and opposed orders. The results here are for the one that is ferromagnetic, with a net moment of 3.00 μB per formula unit (μ₀M = 0.312 T). The moments within atomic spheres, whose radii are about 0.4 of each atom's shortest bond and so grow with it, are Cr 2.41 μB. r²SCAN searched the magnetic orders from 15 collinear starts, and its best with opposed spins was then relaxed in B3LYP, as were parallel spins. In B3LYP it lies 0.4 meV per Cr below them, which is too little to rank them. In r²SCAN itself, the best order with opposed spins lies 0.4 meV per Cr below parallel spins.", "r²SCAN had relaxed the crystal to 10.83 Å³ per atom.", "Band gap (B3LYP): 4.65 eV, indirect, from a point near k = (0.5, 0.42, 0) to a point near k = (0.36, 0.02, −0.41). Both edges belong to the majority spin. The least direct gap within one spin is 4.79 eV, at a point near k = (0.36, 0.02, −0.41). On this structure r²SCAN's gap is 2.60 eV, and its least direct gap within one spin is 2.68 eV. Here k is in the reciprocal axes of the conventional cell."]}, "run_times": {"this_calculation": ["r²SCAN single point, 25 runs (spin-polarised): from 7 s (40 atoms, 16 k-points, light settings) to 1.8 min (80 atoms, 60 k-points) on 16 vCPUs, summing to 15 min.", "r²SCAN single point, 2 runs (40 atoms): 13 s (16 k-points, light settings) and 31 s (8 k-points, spin-polarised) on 4 vCPUs.", "r²SCAN relaxation, 2 runs (spin-polarised): 38 s (40 atoms, 24 k-points, 6 steps) and 6.2 min (80 atoms, 60 k-points, 5 steps) on 16 vCPUs (Intel Xeon).", "B3LYP single point (40 atoms, 8 k-points, spin-polarised): 56 s on 16 vCPUs (AMD EPYC).", "B3LYP single point (80 atoms, 4 k-points, spin-polarised): 2.0 min on 32 vCPUs (Intel Xeon).", "PBEsol+U single point (40 atoms, 6 k-points, spin-polarised): 16 s on 4 vCPUs (Intel Xeon).", "PBEsol+U single point (80 atoms, 6 k-points, spin-polarised): 17 s on 16 vCPUs (AMD EPYC).", "B3LYP single point (40 atoms, 8 k-points, spin-polarised): 4.6 min on 16 vCPUs (Intel Xeon).", "B3LYP single point (80 atoms, 4 k-points, spin-polarised): 5.2 min on 32 vCPUs (AMD EPYC).", "B3LYP relaxation (80 atoms, 4 k-points, spin-polarised, 7 steps): 2.3 min on 32 vCPUs (AMD EPYC).", "B3LYP relaxation (40 atoms, 8 k-points, spin-polarised, 7 steps): 2.8 min on 16 vCPUs (AMD EPYC).", "r²SCAN single point with band energies, 3 runs (40 atoms, 90 k-points, spin-polarised): from 50 s (bands at 44 k-points) to 60 s (bands at 68 k-points) on 16 vCPUs, summing to 2.7 min.", "B3LYP single point with band energies (40 atoms, 20 k-points, bands at 2 k-points, spin-polarised): 75 s on 32 vCPUs (AMD EPYC).", "Together these used 15 vCPU-hours."]}}